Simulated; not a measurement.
{"formula": "LaPt4In", "space_group": "F-43m", "property": "electron–phonon coupling and superconductivity", "method": {"name": "Harmonic phonons and their coupling to the electrons by linear response in PBEsol, with spin–orbit coupling, and then the isotropic Eliashberg equations, with an assumed μ* of 0.13, the conventional value (arXiv:cond-mat/9604124), which we take at the phonons' root mean square energy", "program": "dft", "known_error": "In our tests on 11 heavy superconductors it gave 0.4 to 3.4 times the measured transition temperatures, and typically 0.8 times."}, "notes": ["The mesh of phonons stands for a supercell 13 Å wide. The electrons' smearing of 0.4 eV, with which the phonons were calculated, can hide a weak charge-density wave. For the sums over the Fermi surface, the phonons and their coupling were interpolated onto a much denser mesh.", "Our own script gets the gap at 0 K, which is Δ and not 2Δ, from the isotropic transition by Mitrović's fit, the coherence length from that gap, and the penetration depth from λ and the plasma energy, as means over directions for a crystal without defects.", "It's in PBEsol since the DFT code's linear response in r²SCAN doesn't take spin–orbit coupling."], "caution": "Some of these results are doubtful; see the notes after them.", "values": {"electron_phonon_coupling_lambda": 0.73, "lambda_by_the_element_that_moves": {"La": 0.06, "Pt": 0.57, "In": 0.11}, "three_lowest_branches_share_of_lambda_percent": 50, "most_strongly_coupled_share_of_the_zone_that_gives_half_of_lambda_percent": 41, "superconducting_temperature_K": 1.8, "superconducting_temperature_at_other_mu_star_K": {"0.10": 2.5, "0.16": 1.3}, "superconducting_temperature_anisotropic_K": 1.9, "superconducting_temperature_by_mcmillans_formula_K": 2.1, "superconducting_temperature_by_allen_and_dynes_formula_K": 2.2, "superconducting_gap_meV": 0.29, "gap_spread_percent": 33, "london_penetration_depth_nm": 89, "coherence_length_nm": 150, "sommerfeld_coefficient_with_phonon_enhancement_mJ_per_K2_per_mol_of_formula_units": 11, "states_of_both_spins_at_fermi_level_per_eV_per_atom": 0.46, "plasma_energy_eV": 2.9, "root_mean_square_fermi_speed_1e6_m_per_s": 0.36, "coupling_weighted_logarithmic_mean_phonon_energy_meV": 5.9, "coupling_weighted_root_mean_square_phonon_energy_meV": 8.9, "lambda_times_mean_square_phonon_energy_meV2": 58, "phonon_energy_below_which_half_of_lambda_lies_meV": 5.8, "highest_phonon_energy_meV": 28}, "structure": {"cell": {"a": 7.698}, "sites": [["La", "4a", 0, 0, 0], ["Pt", "16e", 0.6242, 0.6242, 0.6242], ["In", "4c", 0.25, 0.25, 0.25]], "relaxed_in": "r²SCAN", "starting_structure": "a calculated one from the Materials Project"}, "ground_state": {"method": "r²SCAN", "program": "dft", "energy_above_hull_meV_per_atom": 0, "magnetic_order": "none"}, "notes_on_the_results": {"notes": ["A separate calculation in r²SCAN, without spin–orbit coupling, found an imaginary harmonic phonon, of 1.2i meV. That instability is slight enough to be an error of the meshes or the functional, but it makes these values less sure.", "The values aren't for the structure given, but for the one to which it relaxes again in PBEsol without spin–orbit coupling, where its volume is 2.3% smaller.", "The anisotropic transition temperature is from equations that let the gap vary over the Fermi surface, and follow the density of states away from the Fermi level. At a quarter of that temperature, the middle 90% of the states at the Fermi level have gaps of 0.24 to 0.34 meV, a spread of 33% of their mean.", "With an eighth of the points on the mesh for the Fermi surface, λ comes out 3% lower, and the transition 0.2 K lower. The density of states on the mesh for the Fermi surface is 8% above the converged one, so λ is probably about as much too high. The figure that is given for the states at the Fermi level is the converged one, and not the mesh's. There were 2 runs, in which the phonons' mesh, the k-points and the Fermi surface's mesh stood for supercells of the following widths. At 13, 40 and 106 Å, the Fermi surface wasn't well resolved, and λ was 0.80. The run at 13, 40 and 159 Å gave this result. The phonons' own mesh wasn't refined. At q = (0.5, 0.5, 0.5) in the reciprocal axes of the cell that is given, where a distortion would double the primitive cell, the phonons are merely interpolated, so an instability there could be missed."]}, "run_times": {"this_property": ["PBEsol single point, 2 runs (6 atoms): 4 s (5×5×5 k-mesh) and 11 s (9×9×9 k-mesh) on 4 vCPUs (AMD EPYC).", "PBEsol relaxation (6 atoms, 7×7×7 k-mesh, 5 steps): 14 s on 4 vCPUs (AMD EPYC).", "PBEsol+SOC DFPT electron–phonon coupling with its ground state, Boltzmann resistivity and Eliashberg equations, 2 runs (6 atoms, 432 k-points, 16-point q-mesh): 2.9 h (8,192-point fine k- and q-mesh) and 3.6 h (27,648-point fine k- and q-mesh) on 60 vCPUs (Intel Xeon).", "Together these used 388 vCPU-hours."]}}